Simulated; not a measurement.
{"material": "amorphous Zr₄₄Hf₂₅Ti₂₅Ta₆ oxide", "family": "amorphous high-κ oxides", "design": {"base": "Zr", "second": "Hf", "second_percent": 25, "third": "Ti", "third_percent": 25, "fourth": "Ta", "fourth_percent": 6, "nitrogen": 0}, "nominal_atomic_percent": {"Hf": 8.25, "O": 67.0, "Ta": 1.98, "Ti": 8.25, "Zr": 14.52}, "method": "One cell of this glass, which learned potentials quenched from the melt and DFT then relaxed. One cell's values scatter about the glass's. Springs kept the hot anions from pairing. So fast a quench leaves more disorder than a real glass has, and the composition may really crystallise or unmix. VASP then calculated the cells in r²SCAN+rVV10 at one k-point, without spin. A learned potential proposes how the ions follow a strain or a field, and directions in which it slides are pinned. That can leave one cell's modulus a fifth too high. The moduli are Voigt's averages, an upper bound. Neighbours are counted within 1.32 times the cation's usual distance to its three nearest anions, and their means are over the cations. The mean bond length averages each kind of bond's median. The formation energy is from the elements' crystals and molecules, with no correction. The electrons' responses are plain r²SCAN's. The spectrum is of independent electrons on a finer mesh, with the empty bands raised by HSE06's shift. Tauc's line is fitted where α is 30,000 to 200,000 per cm, and no gap is given where it ends well below the cells' lowest transitions. The index is at 633 nm, from ε∞ in a finite field, with that spectrum's dispersion.", "check_against_measurements": {"summary": "Against measurements on dense films and bulk glasses of oxides and oxynitrides, this method's mean error, and its root-mean-square error in a change, were: density 1% low and 5% (45 cases); Young's modulus 18% low and 21% (29 cases); index 1% high and 3% (34 cases); dielectric constant κ 3% low and 37% (76 cases); Tauc gap 13% low and 23% (31 cases, and 1 with no value). Over amorphous materials of all sorts, they were 1% high and 2% for 50 bond lengths, and 1% high and 13% for 53 coordination numbers. No formation energy or thermal conductivity was compared.", "properties": {"density": {"bar": "met", "least_change_taken_as_resolved": "12%"}, "Young's modulus": {"bar": "missed, with an error in a change of 21% (23% among films), against a bar of 11% and 64% for predicting no change", "least_change_taken_as_resolved": "26%"}, "refractive index": {"bar": "missed, with an error in a change of 4.1% among films, against a bar of 3.5% and 19% for predicting no change", "least_change_taken_as_resolved": "7%"}, "dielectric constant κ": {"bar": "missed, with an error in a change of 37% (45% among films), against a bar of 15% and 90% for predicting no change", "least_change_taken_as_resolved": "57%"}, "Tauc gap": {"bar": "missed, with an error in a change of 23%, against a bar of 9% and 39% for predicting no change", "least_change_taken_as_resolved": "26%"}, "mean bond length": {"bar": "missed, with an error in a change of 2.7% among films, against a bar of 2% and 22% for predicting no change", "least_change_taken_as_resolved": "4%"}, "mean coordination number": {"bar": "missed, with an error in a change of 13% (15% among films), against a bar of 10% and 69% for predicting no change", "least_change_taken_as_resolved": "17%"}}}, "known_limit": "In the comparison with measurements, five of nine films with much La or Zr had a calculated κ of 1.6 to 1.8 times the measured one, though two of LaLuO₃ had a third too little. So a rise in κ that comes from adding either may not be real.", "atoms_in_the_cell": {"Hf": 8, "O": 65, "Ta": 2, "Ti": 8, "Zr": 14}, "density_g_per_cm3": 6.219, "youngs_modulus_gpa": 131.629, "mean_coordination": 6.219, "mean_bond_length_angstrom": 2.088, "formation_energy_ev_per_atom": -3.536, "bulk_modulus_gpa": 112.585, "shear_modulus_gpa": 50.427, "failures": [], "structure_from_the_learned_potential": {"cubic_cell_side_angstrom": 10.627, "positions_angstrom": {"Hf": [[4.071, 4.55, 0.74], [3.925, 6.083, 3.735], [7.509, 1.898, 8.079], [7.287, 6.94, 6.262], [6.293, 9.323, 3.346], [8.732, 3.843, 2.469], [9.607, 3.789, 6.591], [9.839, 10.485, 2.738]], "O": [[8.279, 0.847, 9.78], [5.83, 5.725, 0.27], [3.61, 3.92, 9.508], [8.844, 5.721, 6.826], [0.088, 3.222, 0.457], [9.67, 9.014, 9.761], [2.24, 2.8, 7.711], [7.876, 2.603, 6.21], [6.561, 10.401, 5.086], [0.952, 7.397, 6.94], [2.548, 2.335, 3.989], [8.601, 3.558, 8.45], [3.686, 6.423, 1.607], [1.106, 7.198, 9.474], [3.022, 1.058, 9.501], [8.863, 1.497, 1.704], [7.576, 7.789, 4.498], [5.985, 8.442, 6.877], [0.37, 1.719, 9.163], [5.246, 2.886, 1.073], [2.786, 2.966, 1.43], [1.339, 10.27, 3.61], [8.828, 5.814, 2.267], [4.959, 2.221, 4.804], [0.036, 3.476, 2.971], [8.647, 8.1, 7.514], [3.718, 6.753, 7.905], [1.862, 5.224, 3.135], [3.282, 5.167, 5.52], [4.427, 4.37, 2.925], [5.787, 1.018, 7.435], [10.485, 1.782, 6.59], [0.568, 10.041, 6.566], [5.613, 6.025, 5.417], [4.337, 9.859, 4.186], [1.884, 5.016, 0.332], [6.185, 0.824, 2.655], [9.066, 1.037, 4.281], [0.282, 4.733, 8.201], [6.775, 8.601, 9.555], [7.097, 3.171, 3.222], [6.231, 3.0, 9.205], [2.535, 8.964, 1.124], [5.565, 0.647, 10.211], [2.876, 8.903, 6.338], [0.249, 0.175, 0.874], [3.539, 0.513, 1.826], [5.499, 7.342, 3.055], [9.204, 4.408, 4.64], [4.314, 7.954, 10.183], [8.407, 0.092, 7.292], [0.006, 6.795, 4.445], [1.788, 9.577, 9.068], [4.684, 3.629, 7.012], [7.876, 3.584, 0.592], [8.146, 9.367, 2.469], [8.801, 6.158, 9.763], [10.481, 8.463, 1.975], [3.309, 0.989, 6.661], [5.242, 9.205, 1.507], [2.619, 7.871, 3.804], [9.885, 9.306, 4.569], [4.289, 9.439, 8.33], [0.919, 4.061, 5.726], [6.217, 6.058, 8.018]], "Ta": [[2.92, 9.656, 2.896], [8.224, 9.44, 8.782]], "Ti": [[2.367, 8.102, 7.946], [5.166, 7.309, 1.158], [1.393, 3.982, 1.786], [9.981, 1.538, 0.089], [0.374, 4.907, 4.279], [9.681, 0.296, 5.895], [4.622, 5.418, 6.835], [5.287, 7.816, 8.584]], "Zr": [[6.911, 1.77, 4.605], [4.783, 10.145, 6.315], [6.797, 1.697, 0.847], [1.428, 3.678, 9.41], [4.244, 2.212, 2.852], [10.084, 6.613, 8.331], [4.388, 2.209, 8.586], [3.997, 10.083, 10.475], [7.386, 4.819, 9.687], [1.571, 0.741, 7.839], [9.139, 7.499, 3.21], [1.088, 8.465, 5.171], [0.792, 8.672, 0.173], [3.006, 3.024, 5.725]]}}, "structure_relaxed_by_dft": {"cubic_cell_side_angstrom": 10.623, "positions_angstrom": {"Hf": [[4.056, 4.559, 0.744], [3.936, 6.09, 3.735], [7.519, 1.888, 8.082], [7.284, 6.938, 6.256], [6.296, 9.331, 3.34], [8.739, 3.824, 2.467], [9.615, 3.791, 6.594], [9.837, 10.49, 2.733]], "O": [[8.282, 0.818, 9.788], [5.815, 5.713, 0.261], [3.601, 3.9, 9.515], [8.834, 5.712, 6.827], [0.075, 3.237, 0.456], [9.66, 8.934, 9.748], [2.225, 2.802, 7.708], [7.892, 2.595, 6.213], [6.567, 10.398, 5.088], [0.935, 7.401, 6.94], [2.536, 2.328, 3.99], [8.617, 3.534, 8.459], [3.69, 6.44, 1.616], [1.123, 7.186, 9.474], [3.014, 1.053, 9.494], [8.875, 1.521, 1.712], [7.582, 7.791, 4.494], [5.973, 8.436, 6.864], [0.374, 1.716, 9.167], [5.237, 2.888, 1.073], [2.781, 2.964, 1.433], [1.34, 10.265, 3.594], [8.871, 5.8, 2.275], [4.951, 2.236, 4.811], [0.045, 3.463, 2.981], [8.627, 8.096, 7.501], [3.717, 6.758, 7.886], [1.868, 5.217, 3.131], [3.277, 5.176, 5.516], [4.419, 4.375, 2.914], [5.794, 1.02, 7.417], [10.488, 1.784, 6.59], [0.553, 10.038, 6.56], [5.613, 6.026, 5.402], [4.346, 9.847, 4.182], [1.893, 5.022, 0.343], [6.189, 0.824, 2.667], [9.062, 1.039, 4.274], [0.274, 4.745, 8.203], [6.768, 8.577, 9.558], [7.091, 3.159, 3.213], [6.235, 2.999, 9.192], [2.545, 8.959, 1.115], [5.562, 0.659, 10.199], [2.86, 8.914, 6.349], [0.231, 0.163, 0.856], [3.543, 0.512, 1.833], [5.515, 7.339, 3.047], [9.209, 4.388, 4.642], [4.313, 7.945, 10.175], [8.409, 0.088, 7.298], [0.01, 6.798, 4.445], [1.776, 9.571, 9.055], [4.669, 3.636, 7.019], [7.869, 3.585, 0.592], [8.151, 9.374, 2.461], [8.781, 6.148, 9.76], [10.487, 8.459, 1.972], [3.303, 0.994, 6.661], [5.243, 9.203, 1.505], [2.628, 7.861, 3.812], [9.886, 9.308, 4.551], [4.302, 9.447, 8.34], [0.927, 4.083, 5.729], [6.218, 6.064, 8.012]], "Ta": [[2.924, 9.643, 2.886], [8.212, 9.434, 8.792]], "Ti": [[2.343, 8.086, 7.958], [5.175, 7.311, 1.158], [1.383, 3.981, 1.789], [9.972, 1.545, 0.082], [0.373, 4.912, 4.272], [9.672, 0.3, 5.887], [4.615, 5.421, 6.823], [5.28, 7.811, 8.581]], "Zr": [[6.899, 1.775, 4.62], [4.783, 10.146, 6.313], [6.789, 1.712, 0.861], [1.422, 3.682, 9.409], [4.236, 2.213, 2.855], [10.062, 6.633, 8.335], [4.39, 2.201, 8.583], [4.002, 10.083, 10.462], [7.368, 4.809, 9.67], [1.572, 0.739, 7.829], [9.147, 7.504, 3.206], [1.091, 8.463, 5.172], [0.794, 8.668, 0.174], [2.99, 3.032, 5.73]]}}, "run_times": ["melt and quench on the learned potential PET-MAD-S 1.6 (with VASP's single points, to correct its pressure), 6 runs (97 to 100 atoms): 6,951 to 10,105 s each on 4 vCPUs (AMD EPYC).", "r²SCAN+rVV10 relaxation in VASP, 6 runs (97 to 100 atoms): 329 to 1,060 s each on 16 vCPUs (AMD EPYC).", "r²SCAN response to a field in VASP, 4 runs (97 to 100 atoms): 1,840 to 2,163 s each on 16 vCPUs (AMD EPYC).", "r²SCAN+rVV10 force constants in VASP, 4 runs (97 to 100 atoms): 557 to 1,062 s each on 16 vCPUs (AMD EPYC).", "r²SCAN+rVV10 elastic constants in VASP, 6 runs (97 to 100 atoms): 938 to 2,157 s each on 16 vCPUs (AMD EPYC, Intel Xeon).", "HSE06 levels in VASP, 4 runs (97 to 100 atoms): 136 to 306 s each on 16 vCPUs (AMD EPYC).", "r²SCAN optical spectrum in VASP, 4 runs (97 to 100 atoms): 542 to 1,339 s each on 16 vCPUs (AMD EPYC, Intel Xeon)."]}